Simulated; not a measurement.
{"formula": "PbBiO2Cl", "space_group": "Cmcm", "property": "an insulator's band gap by Slater's half-occupation idea, a semilocal stand-in for GW", "method": {"name": "the DFT-1/2 method, starting from the crystal as relaxed in r²SCAN", "program": "VASP 6.6.1; Quantum ESPRESSO 7.5 for the free atoms' tabulated potentials", "run_in": "PBEsol-1/2", "in_general": "Ferreira, Marques and Teles's method (2008) adds to PBEsol the change in an atom's potential on losing half an electron, cut off to give the widest gap. It is self-consistent, without spin–orbit coupling. Against Tran and Blaha's measured gaps (2017), ours average 0.3 eV too wide for 32 semiconductors (at worst 1.0), and too narrow for five wide-gap oxides (0.5), seven wide-gap halides (1.0), and copper(I) oxide and halides (0.9). Quantum ESPRESSO's atomic code gives that change in the potential, and VASP the levels. Our own scripts trim the change, add it to the PAW data, choose the shells and radii, and find the band edges.", "caveats": ["Its base functional and its rule for d shells were kept here partly because the alternatives overshot measured gaps further, and this crystal may have been among those compared."]}, "values": {"band_gap_in_PBEsol-1/2_in_eV": 3.61, "excess_of_the_least_direct_gap_over_the_band_gap_in_PBEsol-1/2_in_eV": 0}, "structure": {"cell": {"a": 5.649, "b": 12.501, "c": 5.592}, "sites": [["Pb", "4c", 0, 0.1064, 0.25], ["Bi", "4c", 0, 0.4118, 0.25], ["O", "8e", 0.2634, 0, 0], ["Cl", "4c", 0, 0.7549, 0.25]], "relaxed_in": "r²SCAN", "starting_structure": "a measured one from the Crystallography Open Database"}, "notes_on_the_results": {"notes": ["Band gap in PBEsol-1/2, by VASP, on the structure that r²SCAN gave: 3.61 eV, direct, at Γ.", "In plain PBEsol, the valence top's projection on the atoms' orbitals is 49% O p, 20% Pb s and 18% Cl p. Cl 3p and Pb 6s came to hold a quarter of it once another shell had been corrected. Half an electron was taken from each of O 2p, Cl 3p and Pb 6s.", "The radii were scanned on a coarser k-mesh, where plain PBEsol gives a gap of 2.01 eV. With O 2p's potential cut off at 1.26, 1.47 and 1.72 Å, the gap is 3.49, 3.61 and 3.48 eV, against 2.28 without it, so 1.47 Å was taken. With Cl 3p's potential cut off at 1.36, 1.59 and 1.86 Å, the gap is 3.57, 3.61 and 3.57 eV, against 2.95 without it, so 1.58 Å was taken, at the peak of a curve through those. With Pb 6s's potential cut off at 1.07, 1.25 and 1.46 Å, the gap is 3.57, 3.61 and 3.57 eV, against 3.45 without it, so 1.25 Å was taken.", "With the correction, the projection is 55% O p, 18% Pb s and 18% Bi s at the valence top, and 36% Bi p, 31% Pb p and 14% O s at the conduction bottom. Spin–orbit coupling, which is left out, would lower a bottom of Bi p and narrow the gap.", "Band gap in r²SCAN itself, by our DFT code in the ground state: 2.57 eV, indirect, from a point near k = (0.58, 0, 0.42) to Γ. Here k is in the reciprocal axes of the conventional cell."]}, "run_times": {"this_calculation": ["VASP, PBEsol-1/2 ground state and band-edge search, with the coarser runs that choose the correction (10 atoms, 48 k-points): 7.8 min on 16 vCPUs (AMD EPYC)."]}}